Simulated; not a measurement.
{"formula": "Ba2Ru7O18", "space_group": "P-1", "property": "vacancy", "of": {"defect": "Ba vacancy", "charge": 0}, "method": {"name": "r²SCAN supercell, relaxed in a fixed cell", "program": "dft", "known_error": "In 25 pure metals the vacancy's energy was 0.3 eV from the measured one on average and up to 1.1 eV off, and five vacancies other than O's in compounds with a gap were 0.2 to 1.1 eV too low; no alloy or metallic compound was checked, and of magnetic compounds only two oxides, whose O vacancies were 0.3 and 0.9 eV too high."}, "notes": ["It is in an antiferromagnetic supercell of 108 atoms that repeats every 9.9 Å.", "In the compound the chemical potential of Ba is at most its element's, and wherever it is lower, the vacancy costs less by as much.", "Only the neutral defect was calculated, though in a crystal with a gap a charged one may cost less.", "The remaining notes are on the crystal's structure and ground state.", "A non-collinear magnetic order, of which none was calculated, may be lower.", "r²SCAN can choose the wrong magnetic order, or give one to a crystal that really has none."], "caution": "The crystal's structure or ground state is in some doubt; see the notes after the results.", "structure": {"cell": {"a": 6.775, "b": 7.16, "c": 7.506, "alpha": 93.48, "beta": 94.39, "gamma": 115.28}, "sites": [["Ba", "2i", 0.3192, 0.6909, 0.1254], ["Ru", "1a", 0, 0, 0], ["Ru", "2i", 0.1759, 0.3841, 0.6998], ["Ru", "2i", 0.1973, 0.8772, 0.6823], ["Ru", "2i", 0.3917, 0.2775, 0.3822], ["O", "2i", 0.085, 0.2675, 0.9146], ["O", "2i", 0.0868, 0.7688, 0.4458], ["O", "2i", 0.1, 0.1298, 0.2529], ["O", "2i", 0.0999, 0.6011, 0.7702], ["O", "2i", 0.2728, 0.9942, 0.9277], ["O", "2i", 0.2903, 0.1738, 0.612], ["O", "2i", 0.3169, 0.512, 0.4854], ["O", "2i", 0.4801, 0.5605, 0.81], ["O", "2i", 0.4927, 0.913, 0.6674]], "relaxed_in": "r²SCAN", "starting_structure": "a calculated one from the Materials Project"}, "values": {"formation_energy_with_its_atom_put_in_its_element_eV": 8.35, "the_same_with_no_atom_moved_eV": 8.91, "element_as": "bcc Ba (space group Im-3m)", "change_of_net_moment_muB": 2.0}, "ground_state": {"method": "r²SCAN", "program": "dft", "energy_above_hull_meV_per_atom": 0, "magnetic_order": "antiferromagnetic"}, "notes_on_the_results": {"notes": ["Relaxing moves the nearest atoms: 12 O by 0.05 Å outwards on average.", "The crystal's gap in r²SCAN is 0.20 eV, and the vacancy leaves no level deep in it, and no free electrons or holes.", "A learned potential (PET-OMat) gave DFT its first guess, and found no other low minimum by pushing the atoms around this vacancy. Four further starting structures for DFT had a new bond between two of the vacancy's anions. Those gave no clearly lower form. Also relaxed: the same site from a starting structure with bonded anions, 0.04 eV higher (its largest move is O's 0.10 Å); the same site from a starting structure with bonded anions, 2.98 eV higher (its largest move is O's 1.13 Å and its shortest new contact is O–O at 1.47 Å); the same site from a starting structure with bonded anions, 3.42 eV higher (its largest move is O's 1.49 Å and its shortest new contact is O–O at 1.43 Å); the same site from a starting structure with bonded anions, 3.57 eV higher.", "The remaining notes are on the crystal's structure and ground state.", "Against the structure on which the magnetic orders were first compared, the lowest one's relaxation shifts atoms by up to 0.07 Å.", "Without a U, the gap in r²SCAN of a compound with moments on an open d shell can be several times too narrow.", "The ground state leaves out spin–orbit coupling, which is strong on Ru, and can change or remove the moments, and with them the order and any gap."]}, "run_times": {"this_property": ["The learned potential PET-OMat, relaxations of a supercell with a vacancy (107 atoms, 1 defect position): 78 s on 16 vCPUs (AMD EPYC).", "r²SCAN relaxation in a fixed cell, 6 runs (12 k-points, spin-polarised): from 2.9 min (108 atoms, 5 steps) to 9.4 min (107 atoms, 13 steps) on 16 vCPUs (AMD EPYC), summing to 42 min.", "r²SCAN single point, 10 runs (spin-polarised): from 25 s (54 atoms, 24 k-points) to 12 min (107 atoms, 40 k-points) on 16 vCPUs, summing to 41 min.", "Together these used 22 vCPU-hours.", "Its runs, timed or not, include those on the perfect crystal, but not any shared ones behind its element's energy."]}}